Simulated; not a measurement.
{"formula": "Bi2AsS2", "space_group": "C2/m", "property": "one free layer's structure and bands, and the energy to peel it off the crystal", "method": {"name": "r²SCAN+rVV10, with HSE06 for the gap that is marked so", "program": "dft", "known_error": "In our tests its exfoliation energies lay within the wide scatter of measurements for three crystals and 35% under the one measurement for a fourth, the gaps of 11 monolayers were on average a fifth narrower than tunnelling spectra give on a substrate (which itself narrows them), and the ionisation energies of three dichalcogenides were within 0.15 eV of the usual values on a substrate, so that with the narrow gaps their affinities came out 0.4 to 0.6 eV too large, while wide-gap BN's ionisation energy was 1.5 eV too small. Those tests were all without HSE06."}, "notes": ["Here k is in the reciprocal vectors of the layer's cell.", "The layer's other figures leave out spin–orbit coupling.", "The layer was relaxed with about 14 Å of vacuum between its images, keeping its symmetry, and wasn't tested for distortions or unstable vibrations. Its cell is converged to about 0.3% by its stress, with any steps made between relaxations in fixed cells.", "The space group and the ground state are the bulk crystal's, as are the sizes of the errors in the later notes, though their warnings about the method hold for the layer too.", "The remaining notes are on the crystal's structure and ground state.", "Without spin–orbit coupling, the gap in r²SCAN+rVV10 of a compound of Pb, Bi or Po can be far wider than the real one, as it is in PbTe and Bi₂Te₃.", "With spin–orbit coupling a gap in r²SCAN+rVV10 is usually too narrow, so it needn't be nearer the real one than the gap without."], "caution": "Some of these results are doubtful; see the notes after them.", "values": {"exfoliation_energy_meV_per_Å2": 39.0, "exfoliation_energy_meV_per_atom": 185, "layer_band_gap_eV": 0.82, "layer_gap_is_direct": false, "layer_least_direct_gap_eV": 1.0, "layer_valence_top_at": "k = (0, 0.5)", "layer_conduction_bottom_at": "Γ", "layer_band_gap_hse06_eV": 1.17, "layer_band_gap_with_spin_orbit_eV": 0.48, "layer_ionisation_energy_eV": 4.13, "layer_electron_affinity_eV": 3.31, "layer_magnetic_order": "none", "layer_thickness_between_outermost_nuclei_Å": 2.76, "layer_strain_when_freed_percent": {"least": 0.1, "greatest": 0.3}, "layer_spacing_in_the_crystal_Å": 5.42, "shortest_contact_between_layers_Å": 3.3}, "structure": {"free_layer": {"layer_group_in_its_standard_setting": "c2/m11", "cell": {"a": 4.069, "b": 11.888, "gamma": 99.85}, "columns": ["element", "x", "y", "height_Å"], "atoms": [["Bi", 0.5876, 0.1751, -1.379], ["Bi", 0.8002, 0.6003, -1.207], ["Bi", 0.1998, 0.3997, 1.207], ["Bi", 0.4124, 0.8249, 1.379], ["As", 0.007, 0.0139, -1.194], ["As", 0.993, 0.9861, 1.194], ["S", 0.2116, 0.4232, -1.289], ["S", 0.3812, 0.7624, -1.075], ["S", 0.6188, 0.2376, 1.075], ["S", 0.7884, 0.5768, 1.289]], "relaxed_in": "r²SCAN+rVV10"}, "bulk_crystal": {"cell": {"a": 10.841, "b": 4.057, "c": 12.698, "beta": 112.95}, "sites": [["Bi", "4i", 0.087, 0, 0.3975], ["Bi", "4i", 0.2736, 0, 0.8331], ["As", "4i", 0.1152, 0, 0.0088], ["S", "4i", 0.3317, 0, 0.4211], ["S", "4i", 0.4736, 0, 0.7634]], "relaxed_in": "r²SCAN+rVV10", "starting_structure": "a calculated one, made by putting other elements into a structure from the Materials Project or the Crystallography Open Database and relaxing it with the learned potential PET-OMat"}}, "ground_state": {"method": "r²SCAN+rVV10", "program": "dft", "energy_above_hull_meV_per_atom": 15, "magnetic_order": "none"}, "notes_on_the_results": {"notes": ["Where the edges lie is less sure than the gap, since other valleys may come close.", "In HSE06, by the DFT code, at the same positions and without spin–orbit coupling, the layer's gap is 1.17 eV, indirect by 0.19 eV. The crystal's gap in HSE06 is 0.68 eV.", "In the DFT code's r²SCAN+rVV10, the layer's gap is 0.48 eV with spin–orbit coupling and 0.82 eV without. The gaps alone don't show whether it has inverted the bands.", "The shortest contact between the crystal's layers is Bi–As, which may be partly a chemical bond, unlike those in the van der Waals crystals of our tests."]}, "run_times": {"this_property": ["r²SCAN+rVV10 single point, 10 runs (10 atoms, 168 k-points): 8 to 38 s each on 16 vCPUs, summing to 2.1 min.", "r²SCAN+rVV10 single point, 3 runs (10 atoms): from 27 s (20 k-points) to 71 s (24 k-points, cell with vacuum) on 4 vCPUs, summing to 2.1 min.", "r²SCAN+rVV10 relaxation in a fixed cell, 4 runs (10 atoms, 24 k-points, cell with vacuum): from 39 s (3 steps) to 2.5 min (4 steps) on 16 vCPUs, summing to 5.5 min.", "r²SCAN+rVV10 single point with band energies, 4 runs (10 atoms, 24 k-points, cell with vacuum): from 14 s to 47 s (both of those: bands at 20 k-points) on 16 vCPUs, summing to 1.8 min.", "HSE06 single point with band energies (10 atoms, 12 k-points, bands at 3 k-points): 2.4 min on 32 vCPUs (AMD EPYC).", "HSE06 single point with band energies (10 atoms, 100 k-points, bands at 5 k-points): 3.0 min on 16 vCPUs (AMD EPYC).", "r²SCAN+rVV10+SOC single point with band energies, 2 runs (10 atoms, 20 k-points): 80 s (bands at 13 k-points) and 10 min (with a search for the band edges) on 16 vCPUs (AMD EPYC).", "Together these used 7.9 vCPU-hours."]}}